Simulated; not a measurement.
{"material": "Tb on GaAs(110)", "family": "semiconductors under one contact", "design": {"semiconductor": "GaAs", "face": "(110)", "contact": "Tb"}, "name": "Tb on GaAs(110)", "semiconductor": "GaAs", "semiconductor_face": "(110)", "contact": "Tb", "contact_structure": "hcp", "contact_space_group": "P6_3/mmc", "spin": "none, so any magnetic order is left out", "terminating_element": null, "segregated_element": null, "method": "Periodic cells of alternating semiconductor and contact, each with two interfaces and its own orientation of the contact, which takes the strain. The learned potential PET-MAD chose each cell's endings and arrangement. Our DFT code then relaxed all but the semiconductor's middle in r²SCAN (PAW, 480 eV). A barrier joins r²SCAN's Fermi level to the bulk's HSE06 band edges through the electrostatic potential in that middle, with spin–orbit coupling in the valence edge. It and the interface energy are means of the cell's two interfaces. The interface energy is against the bulk semiconductor and the strained contact, whose strain energy is the learned potential's, at the chemical potentials given, which are in the middle of any range that is left free, and against the pure element for any added atoms. That with no reservoir has each cell at the potentials that favour it least, of those that the two crystals allow. A relaxation has settled once its forces are under 0.12 eV/Å and the next step promises under 0.03 eV, or once they are under 0.35 eV/Å and two steps have gained under 0.03 eV.", "check_against_measurements": {"summary": "The calculated electron barriers were compared with 84 published values, for cleanly laid metals and a few silicides on 16 semiconductors, and their difference between two semiconductors under one contact was 0.42 eV off (root mean square), or 0.38 eV without two partly finished cases. Diamond, SiC, GaN and ZnO were then set aside, as their barriers had been 0.6 to 1.2 eV off in separate checks of changing the contact, and on the other eleven it was 0.30 eV off, against 0.58 eV for predicting none, with barriers that were 0.16 eV too low on average, and nearly 0.4 eV on ZnS, ZnTe and CdTe. The difference between two contacts on one III–V crystal was worse than predicting none, and so was that between two nitrides or other such compounds on Si or Ge. On Ge, counting a later comparison, six of the seven contacts that were calculated under 0.35 eV measure 0.49 to 0.60. The ordered alloys, InAs, GaSb, AlSb, AlP, BP, BAs, BeTe, CdSe, the polar faces of CdS, compound contacts on any of these but Si and Ge, hole barriers, interface energies and the effect of changing the face are unchecked.", "properties": {"electron barrier": {"bar": "missed, with an error in a change of 0.42 eV, against a bar of 0.40 and 1.50 for predicting no change, once two partly finished cases are counted", "least_change_taken_as_resolved": "0.45 eV"}}, "failed": {"a barrier's change between two contacts on one III–V crystal": "an error in a change of 0.22 eV, against a bar of 0.40 and 0.17 for predicting no change", "a barrier's change between two nitrides or other such compounds on Si or Ge": "an error in a change of 0.36 eV, against a bar of 0.40 and 0.26 for predicting no change"}}, "known_limit": "Where our DFT code holds a lanthanide's 4f shell in the core, it uses pslibrary's PAW files with an added f projector. That projector was set by agreement with VASP, so a repeat in VASP isn't wholly independent.", "notes": ["arsenic's chemical potential is against its layers as r²SCAN relaxed them, which lie much further apart than in grey arsenic", "the 4f electrons of Tb are held in the core, as for a trivalent atom", "every interface is clean and at 0 K; the search lets the outer 3 to 4 Å of each crystal mix, which for a reactive metal can take up most or all of the contact, as that may be only 11 Å thick", "the search is short and can miss the lowest arrangement, and the barriers have no image lowering or band bending", "the k-mesh is shifted to leave out the zone's centre, so states at a band's very edge aren't sampled; a negative barrier means that the Fermi level lies in the band, and its size is rough", "VASP supplied the band edges' small steps from the k-mesh to the true extrema, and the spin–orbit shift", "the learned potential was given Y in place of Tb"], "caution": "Some of these results are doubtful; see the notes after them.", "electron_barrier_eV": 0.46, "hole_barrier_eV": 0.76, "hse06_band_gap_eV": 1.23, "interface_energy_J_per_m2": -3.13, "interface_energy_with_no_reservoir_J_per_m2": -2.95, "values_are": "means over the cells", "cells_without_a_result": 0, "barrier_standard_error_eV": 0.1, "barrier_standard_error_is": "from the 0.14 eV by which such a contact's cells usually scatter", "chemical_potentials_against_the_elements_eV": {"Ga": -0.45, "As": -0.45, "Tb": 0.0}, "cells": [{"contact_face": "(0001)", "contact_strains_percent": [5.6, -6.8], "area_angstrom2": 91.0, "formula": "As61Ga56Tb46", "electron_barrier_eV": 0.36, "hole_barrier_eV": 0.86, "interface_energy_J_per_m2": -3.25, "rough_electron_barriers_at_the_semiconductors_upper_and_lower_faces_from_the_field_in_its_middle_eV": [0.44, 0.28], "depth_of_the_deepest_atom_whose_bonding_differs_from_the_bulks_angstrom": 4.0, "k_mesh": [4, 2, 1], "largest_force_eV_per_angstrom": 0.063, "relaxation_settled": true, "thickest_mixed_layer_angstrom": 9.4, "contact_atoms": 46, "contact_atoms_over_3.6_angstrom_from_the_semiconductors": 6, "structure_from_the_learned_potential": {"lattice_angstrom": [[4.01, 5.671, 0.0], [-12.029, 5.671, 0.0], [-4.973, -1.469, 44.26]], "species": ["As", "Tb", "Tb", "Tb", "Tb", "Tb", "Tb", "Tb", "As", "As", "As", "Tb", "As", "Ga", "Tb", "Tb", "As", "Tb", "Tb", "Tb", "Ga", "Tb", "Ga", "Tb", "Ga", "As", "As", "Ga", "As", "Ga", "As", "As", "As", "Ga", "Ga", "Ga", "Ga", "Ga", "Ga", "As", "Ga", "As", "As", "As", "Ga", "As", "Ga", "As", "Ga", "As", "Ga", "As", "Ga", "As", "Ga", "As", "Ga", "As", "Ga", "As", "Ga", "As", "Ga", "As", "Ga", "As", "Ga", "As", "Ga", "As", "Ga", "As", "Ga", "As", "Ga", "As", "Ga", "As", "Ga", "As", "Ga", "As", "Ga", "As", "Ga", "As", "Ga", "As", "Ga", "As", "Ga", "As", "Ga", "As", "Ga", "As", "Ga", "As", "Ga", "As", "As", "As", "Ga", "As", "As", "Ga", "Ga", "Ga", "Ga", "As", "Ga", "Ga", "Ga", "As", "As", "As", "Tb", "Ga", "As", "Ga", "As", "As", "Tb", "Tb", "Tb", "As", "Ga", "Tb", "As", "Tb", "Tb", "Tb", "As", "Ga", "Ga", "As", "Ga", "Ga", "Tb", "Tb", "Tb", "Tb", "Tb", "Tb", "Tb", "As", "As", "Tb", "Tb", "Tb", "Tb", "Tb", "Tb", "Tb", "Tb", "Tb", "Tb", "Tb", "Tb", "Tb", "Tb", "Tb", "Tb"], "cartesian_positions_angstrom": [[-0.752, 0.99, -18.144], [-6.13, 11.25, -17.513], [-2.185, 6.043, -17.658], [-3.124, 2.64, -17.619], [-8.445, 8.8, -17.218], [-5.469, 7.09, -17.213], [-6.85, 3.828, -17.278], [0.397, 3.317, -16.717], [-4.353, 4.604, -16.113], [-7.977, 6.166, -15.822], [0.117, 6.012, -16.133], [-1.249, 0.802, -15.046], [-3.402, 7.645, -15.148], [-9.448, 9.424, -14.522], [-1.975, 4.689, -14.349], [-5.694, 9.384, -14.582], [0.141, 2.836, -13.642], [-6.005, 5.547, -13.902], [-0.666, 8.03, -14.386], [-9.537, 6.852, -13.277], [-7.827, 10.309, -12.731], [1.527, 4.167, -11.535], [-2.496, 2.197, -12.379], [-3.465, 7.511, -12.269], [-6.517, 8.081, -12.202], [-8.126, 4.557, -12.24], [-3.928, 4.499, -12.236], [-0.63, 6.18, -12.179], [-10.048, 7.214, -10.22], [-7.971, 11.305, -10.315], [-1.957, 1.477, -10.057], [-2.054, 7.151, -9.909], [-5.974, 7.08, -9.998], [-8.061, 5.72, -10.081], [-0.054, 5.826, -9.773], [-3.981, 5.52, -9.947], [-9.946, 8.467, -8.048], [-1.972, 2.815, -8.006], [-6.038, 8.528, -8.004], [-8.008, 9.98, -8.134], [-2.081, 8.568, -7.941], [-8.073, 4.305, -8.05], [0.045, 4.198, -7.99], [-4.016, 4.18, -7.97], [-8.019, 5.671, -6.015], [-6.015, 7.088, -6.015], [-4.01, 5.671, -6.015], [-2.005, 7.088, -6.015], [0.0, 0.0, -6.015], [-10.024, 7.088, -6.015], [0.0, 5.671, -6.015], [-2.005, 1.418, -6.015], [-6.015, 8.506, -4.01], [-8.019, 4.253, -4.01], [-6.015, 2.835, -4.01], [-4.01, 4.253, -4.01], [2.005, 2.835, -4.01], [-8.019, 9.924, -4.01], [-2.005, 2.835, -4.01], [0.0, 4.253, -4.01], [-8.019, 5.671, -2.005], [-6.015, 7.088, -2.005], [-4.01, 5.671, -2.005], [-2.005, 7.088, -2.005], [-12.029, 5.671, -2.005], [-10.024, 7.088, -2.005], [0.0, 5.671, -2.005], [-2.005, 1.418, -2.005], [-6.015, 8.506, 0.0], [-8.019, 4.253, 0.0], [-6.015, 2.835, 0.0], [-4.01, 4.253, 0.0], [2.005, 2.835, 0.0], [-8.019, 9.924, 0.0], [-2.005, 2.835, 0.0], [0.0, 4.253, 0.0], [-8.019, 5.671, 2.005], [-6.015, 7.088, 2.005], [-4.01, 5.671, 2.005], [-2.005, 7.088, 2.005], [0.0, 0.0, 2.005], [-10.024, 7.088, 2.005], [0.0, 5.671, 2.005], [-2.005, 1.418, 2.005], [-6.015, 8.506, 4.01], [-8.019, 4.253, 4.01], [-6.015, 2.835, 4.01], [-4.01, 4.253, 4.01], [-10.024, 8.506, 4.01], [-8.019, 9.924, 4.01], [-2.005, 2.835, 4.01], [0.0, 4.253, 4.01], [-8.019, 5.671, 6.015], [-6.015, 7.088, 6.015], [-4.01, 5.671, 6.015], [-2.005, 7.088, 6.015], [0.0, 0.0, 6.015], [-10.024, 7.088, 6.015], [0.0, 5.671, 6.015], [-2.005, 1.418, 6.015], [-0.006, 4.318, 8.019], [-4.043, 4.221, 8.042], [-2.01, 2.922, 7.917], [-7.995, 4.237, 8.052], [-8.007, 9.972, 8.077], [-5.975, 8.512, 7.945], [-10.073, 8.554, 8.003], [-1.993, 8.388, 8.13], [0.05, 5.711, 10.05], [-2.101, 1.7, 9.98], [3.829, 5.965, 10.215], [-8.194, 5.685, 10.018], [-3.859, 5.45, 10.177], [-5.934, 6.916, 9.875], [-2.003, 7.075, 10.255], [-10.112, 7.326, 10.226], [-7.804, 8.859, 10.722], [0.668, 4.166, 11.931], [3.066, 4.725, 12.77], [-5.283, 7.924, 12.078], [-4.312, 4.426, 12.466], [-8.612, 4.737, 12.253], [-2.676, 2.126, 12.671], [-2.486, 8.167, 12.947], [-10.017, 7.485, 13.507], [-0.58, 6.171, 13.974], [-0.565, 3.539, 14.112], [-6.471, 5.898, 13.72], [-11.086, 5.891, 15.843], [2.069, 5.361, 15.303], [-6.543, 9.376, 14.209], [-3.098, 5.195, 15.096], [-3.965, 8.132, 15.563], [-5.841, 4.053, 16.108], [0.67, 2.748, 16.156], [-7.981, 7.376, 15.616], [-1.901, 2.682, 16.222], [-0.314, 7.436, 16.203], [-0.262, 0.768, 18.352], [-5.846, 6.848, 17.398], [-8.687, 4.856, 17.144], [-0.355, 4.782, 17.988], [-9.091, 8.519, 18.019], [-2.542, 7.493, 18.265], [-3.808, 3.908, 18.256], [-6.525, 9.409, 18.965], [-1.561, 2.863, 19.869], [-4.816, 7.842, 20.809], [-6.184, 4.474, 21.029], [-9.441, 5.82, 20.665], [-0.716, 0.82, 21.733], [-0.064, 7.422, 21.013], [-7.824, 8.828, 21.476], [0.914, 3.866, 21.194], [-2.662, 5.096, 21.207], [-2.727, 7.45, 23.676], [-4.314, 4.127, 24.508], [-9.197, 4.218, 23.726], [-8.609, 10.486, 24.501], [0.46, 6.339, 24.207], [-6.509, 6.662, 23.784], [-10.181, 7.491, 24.034], [-1.23, 3.337, 23.91]]}, "structure_relaxed_in_r2scan": {"lattice_angstrom": [[4.01, 5.671, 0.0], [-12.029, 5.671, 0.0], [-4.993, -1.588, 44.193]], "species": ["As", "Tb", "Tb", "Tb", "Tb", "Tb", "Tb", "Tb", "As", "As", "As", "Tb", "As", "Ga", "Tb", "Tb", "As", "Tb", "Tb", "Tb", "Ga", "Tb", "Ga", "Tb", "Ga", "As", "As", "Ga", "As", "Ga", "As", "As", "As", "Ga", "Ga", "Ga", "Ga", "Ga", "Ga", "As", "Ga", "As", "As", "As", "Ga", "As", "Ga", "As", "Ga", "As", "Ga", "As", "Ga", "As", "Ga", "As", "Ga", "As", "Ga", "As", "Ga", "As", "Ga", "As", "Ga", "As", "Ga", "As", "Ga", "As", "Ga", "As", "Ga", "As", "Ga", "As", "Ga", "As", "Ga", "As", "Ga", "As", "Ga", "As", "Ga", "As", "Ga", "As", "Ga", "As", "Ga", "As", "Ga", "As", "Ga", "As", "Ga", "As", "Ga", "As", "As", "As", "Ga", "As", "As", "Ga", "Ga", "Ga", "Ga", "As", "Ga", "Ga", "Ga", "As", "As", "As", "Tb", "Ga", "As", "Ga", "As", "As", "Tb", "Tb", "Tb", "As", "Ga", "Tb", "As", "Tb", "Tb", "Tb", "As", "Ga", "Ga", "As", "Ga", "Ga", "Tb", "Tb", "Tb", "Tb", "Tb", "Tb", "Tb", "As", "As", "Tb", "Tb", "Tb", "Tb", "Tb", "Tb", "Tb", "Tb", "Tb", "Tb", "Tb", "Tb", "Tb", "Tb", "Tb", "Tb"], "cartesian_positions_angstrom": [[-0.749, 0.628, -17.843], [-6.096, 11.107, -17.588], [-2.266, 6.025, -17.771], [-2.927, 2.648, -17.747], [-8.548, 8.863, -17.028], [-5.575, 7.164, -17.265], [-6.793, 3.86, -17.482], [0.381, 3.148, -16.565], [-4.347, 4.577, -16.199], [-8.027, 6.105, -15.8], [0.074, 5.951, -16.268], [-1.419, 0.724, -14.89], [-3.352, 7.614, -15.241], [-9.538, 9.333, -14.347], [-1.975, 4.658, -14.444], [-5.565, 9.407, -14.643], [0.097, 2.807, -13.559], [-5.914, 5.613, -13.984], [-0.61, 7.992, -14.489], [-9.639, 6.751, -13.205], [-7.802, 10.273, -12.739], [1.576, 4.088, -11.426], [-2.539, 2.273, -12.34], [-3.309, 7.449, -12.343], [-6.284, 8.248, -12.16], [-8.04, 4.519, -12.221], [-3.939, 4.494, -12.234], [-0.456, 6.082, -12.361], [-10.027, 7.144, -10.168], [-7.973, 11.263, -10.31], [-1.957, 1.469, -10.053], [-2.068, 7.174, -9.877], [-5.977, 7.086, -10.0], [-8.027, 5.688, -10.063], [-0.088, 5.856, -9.872], [-3.984, 5.552, -9.934], [-9.982, 8.476, -8.043], [-1.969, 2.825, -8.014], [-6.051, 8.524, -8.012], [-8.027, 9.976, -8.106], [-2.089, 8.561, -7.93], [-8.075, 4.3, -8.024], [0.031, 4.239, -8.021], [-4.021, 4.181, -7.962], [-8.019, 5.671, -6.015], [-6.015, 7.088, -6.015], [-4.01, 5.671, -6.015], [-2.005, 7.088, -6.015], [0.0, 0.0, -6.015], [-10.024, 7.088, -6.015], [0.0, 5.671, -6.015], [-2.005, 1.418, -6.015], [-6.015, 8.506, -4.01], [-8.019, 4.253, -4.01], [-6.015, 2.835, -4.01], [-4.01, 4.253, -4.01], [2.005, 2.835, -4.01], [-8.019, 9.924, -4.01], [-2.005, 2.835, -4.01], [0.0, 4.253, -4.01], [-8.019, 5.671, -2.005], [-6.015, 7.088, -2.005], [-4.01, 5.671, -2.005], [-2.005, 7.088, -2.005], [-12.029, 5.671, -2.005], [-10.024, 7.088, -2.005], [0.0, 5.671, -2.005], [-2.005, 1.418, -2.005], [-6.015, 8.506, 0.0], [-8.019, 4.253, 0.0], [-6.015, 2.835, 0.0], [-4.01, 4.253, 0.0], [2.005, 2.835, 0.0], [-8.019, 9.924, 0.0], [-2.005, 2.835, 0.0], [0.0, 4.253, 0.0], [-8.019, 5.671, 2.005], [-6.015, 7.088, 2.005], [-4.01, 5.671, 2.005], [-2.005, 7.088, 2.005], [0.0, 0.0, 2.005], [-10.024, 7.088, 2.005], [0.0, 5.671, 2.005], [-2.005, 1.418, 2.005], [-6.015, 8.506, 4.01], [-8.019, 4.253, 4.01], [-6.015, 2.835, 4.01], [-4.01, 4.253, 4.01], [-10.024, 8.506, 4.01], [-8.019, 9.924, 4.01], [-2.005, 2.835, 4.01], [0.0, 4.253, 4.01], [-8.019, 5.671, 6.015], [-6.015, 7.088, 6.015], [-4.01, 5.671, 6.015], [-2.005, 7.088, 6.015], [0.0, 0.0, 6.015], [-10.024, 7.088, 6.015], [0.0, 5.671, 6.015], [-2.005, 1.418, 6.015], [0.008, 4.294, 8.003], [-4.046, 4.229, 8.036], [-2.011, 2.907, 7.946], [-8.01, 4.235, 8.041], [-7.989, 9.967, 8.021], [-5.996, 8.513, 7.949], [-10.028, 8.562, 7.993], [-2.005, 8.412, 8.11], [0.066, 5.715, 10.021], [-2.063, 1.661, 9.992], [3.9, 5.93, 10.261], [-8.218, 5.697, 10.011], [-3.899, 5.474, 10.183], [-5.964, 6.924, 9.872], [-2.001, 7.051, 10.176], [-10.104, 7.347, 10.161], [-7.867, 8.895, 10.72], [0.582, 4.374, 12.073], [2.99, 4.534, 12.917], [-5.311, 7.92, 12.067], [-4.257, 4.457, 12.478], [-8.63, 4.729, 12.26], [-2.587, 2.195, 12.697], [-2.479, 8.156, 12.808], [-10.008, 7.461, 13.567], [-0.529, 6.281, 13.911], [-0.518, 3.578, 14.21], [-6.455, 5.833, 13.75], [-11.094, 5.837, 15.922], [2.003, 5.377, 15.348], [-6.575, 9.338, 14.292], [-2.955, 5.343, 15.185], [-3.898, 8.219, 15.572], [-5.736, 4.035, 16.254], [0.68, 2.658, 16.203], [-7.961, 7.274, 15.662], [-1.9, 2.735, 16.162], [-0.282, 7.344, 16.35], [-0.553, 0.811, 18.293], [-5.784, 6.825, 17.424], [-8.672, 4.779, 17.269], [-0.259, 4.737, 18.095], [-9.079, 8.535, 18.026], [-2.536, 7.494, 18.37], [-3.578, 3.911, 18.327], [-6.783, 9.779, 19.1], [-1.469, 2.926, 20.104], [-4.977, 7.957, 20.638], [-6.057, 4.553, 20.534], [-9.057, 5.789, 20.671], [-0.264, 0.694, 21.54], [0.04, 7.444, 21.057], [-7.964, 8.678, 21.526], [0.891, 4.059, 21.52], [-2.748, 5.207, 21.471], [-2.831, 8.101, 23.267], [-4.243, 3.967, 24.76], [-9.504, 4.223, 23.726], [-8.861, 10.61, 24.312], [-0.203, 6.147, 24.288], [-6.404, 6.383, 23.57], [-10.166, 7.434, 24.02], [-1.392, 2.794, 23.878]]}}, {"contact_face": "(0001)", "contact_strains_percent": [3.9, -5.3], "area_angstrom2": 113.7, "formula": "As68Ga63Tb50", "electron_barrier_eV": 0.56, "hole_barrier_eV": 0.67, "interface_energy_J_per_m2": -3.01, "rough_electron_barriers_at_the_semiconductors_upper_and_lower_faces_from_the_field_in_its_middle_eV": [0.68, 0.44], "depth_of_the_deepest_atom_whose_bonding_differs_from_the_bulks_angstrom": 4.0, "k_mesh": [4, 2, 1], "largest_force_eV_per_angstrom": 0.048, "relaxation_settled": true, "thickest_mixed_layer_angstrom": 6.1, "contact_atoms": 50, "contact_atoms_over_3.6_angstrom_from_the_semiconductors": 7, "structure_from_the_learned_potential": {"lattice_angstrom": [[-8.019, 5.671, 0.0], [-4.01, -11.341, 0.0], [1.318, -5.287, 39.404]], "species": ["Ga", "Tb", "Tb", "Tb", "Tb", "Tb", "Tb", "Tb", "Tb", "Tb", "As", "Ga", "As", "As", "As", "As", "As", "Tb", "Tb", "Tb", "Tb", "Tb", "Tb", "Tb", "As", "As", "Ga", "Ga", "As", "Tb", "Tb", "As", "Tb", "As", "Ga", "Tb", "As", "Ga", "Ga", "Ga", "Ga", "Ga", "Ga", "Ga", "As", "As", "As", "As", "As", "Ga", "As", "Ga", "As", "Ga", "As", "Ga", "As", "Ga", "As", "Ga", "As", "Ga", "As", "Ga", "As", "Ga", "As", "Ga", "As", "Ga", "As", "Ga", "As", "Ga", "As", "Ga", "As", "Ga", "As", "Ga", "As", "Ga", "As", "Ga", "As", "Ga", "As", "Ga", "As", "Ga", "As", "Ga", "As", "Ga", "As", "Ga", "As", "Ga", "As", "Ga", "As", "Ga", "As", "Ga", "As", "Ga", "As", "Ga", "As", "Ga", "As", "Ga", "As", "Ga", "As", "Ga", "As", "Ga", "As", "As", "As", "As", "Ga", "As", "Ga", "As", "Ga", "Ga", "Ga", "Tb", "Tb", "Ga", "As", "As", "Ga", "As", "Tb", "Ga", "Ga", "Ga", "As", "Tb", "As", "As", "Tb", "Tb", "Ga", "Tb", "Tb", "Tb", "As", "Ga", "Tb", "Ga", "Ga", "As", "Ga", "Ga", "As", "As", "As", "Tb", "Tb", "Tb", "Tb", "Tb", "Tb", "Tb", "Tb", "Tb", "Tb", "Tb", "Tb", "Tb", "Tb", "Tb", "Tb", "Tb", "Tb", "Tb", "Tb"], "cartesian_positions_angstrom": [[-2.257, -5.265, -16.495], [-3.05, 1.63, -17.115], [-2.559, -1.99, -16.823], [-8.905, -2.654, -16.702], [-8.356, -6.599, -16.736], [-4.43, -7.453, -16.96], [-5.419, -4.254, -16.179], [-7.607, 2.307, -16.493], [-11.597, -5.234, -16.191], [-5.822, -0.582, -16.357], [-4.967, 2.191, -15.149], [-8.407, -0.27, -14.652], [-5.236, -9.127, -14.706], [-9.038, -4.691, -14.61], [-8.729, 3.995, -14.484], [-4.442, -2.088, -14.455], [-5.075, -5.469, -13.587], [-10.96, -1.862, -13.986], [-2.521, -3.95, -13.624], [-3.03, 0.267, -13.713], [-6.884, -3.093, -13.207], [-7.435, -7.144, -13.359], [-6.919, 2.01, -13.149], [-11.247, -5.373, -12.748], [-5.838, -0.082, -11.689], [-5.856, 3.894, -11.478], [-10.842, -2.678, -11.399], [-5.362, -8.775, -11.813], [-1.757, 0.113, -11.155], [-4.699, -5.87, -10.776], [-8.644, -0.815, -10.921], [-2.135, -4.115, -10.63], [-3.957, -1.935, -10.727], [-6.38, -3.536, -10.389], [-7.902, -5.831, -10.424], [-3.859, 2.188, -10.29], [-9.957, -4.351, -9.874], [-7.652, 5.221, -9.9], [-6.13, 0.39, -9.262], [-2.056, -2.991, -8.2], [-5.874, -8.628, -8.186], [-5.942, 2.698, -8.047], [-6.089, -2.809, -8.022], [-10.144, -2.764, -7.991], [-4.033, -6.943, -8.113], [-4.085, -1.303, -8.062], [-7.964, -7.088, -8.108], [-7.949, -1.2, -8.118], [-8.015, 4.009, -7.91], [-4.01, 0.0, -6.015], [-6.015, -4.253, -6.015], [-8.019, -5.671, -6.015], [-6.015, 1.418, -6.015], [-4.01, -11.341, -6.015], [-2.005, -4.253, -6.015], [-4.01, -5.671, -6.015], [-2.005, 1.418, -6.015], [-8.019, 0.0, -6.015], [-10.024, -4.253, -6.015], [-6.015, -8.506, -4.01], [-4.01, -1.418, -4.01], [-6.015, -2.835, -4.01], [-8.019, -7.088, -4.01], [-10.024, -2.835, -4.01], [-8.019, 4.253, -4.01], [-2.005, -2.835, -4.01], [-4.01, -7.088, -4.01], [-6.015, 2.835, -4.01], [-8.019, -1.418, -4.01], [-4.01, -5.671, -2.005], [-2.005, 1.418, -2.005], [-4.01, 0.0, -2.005], [-6.015, -4.253, -2.005], [-8.019, 0.0, -2.005], [-10.024, -4.253, -2.005], [0.0, 0.0, -2.005], [-2.005, -4.253, -2.005], [-8.019, -5.671, -2.005], [-6.015, 1.418, -2.005], [-2.005, -2.835, 0.0], [-4.01, -7.088, 0.0], [-6.015, -8.506, 0.0], [-4.01, -1.418, 0.0], [-6.015, 2.835, 0.0], [-8.019, -1.418, 0.0], [-10.024, -2.835, 0.0], [-8.019, 4.253, 0.0], [-6.015, -2.835, 0.0], [-8.019, -7.088, 0.0], [0.0, 0.0, 2.005], [-2.005, -4.253, 2.005], [-4.01, -5.671, 2.005], [-6.015, -9.924, 2.005], [-8.019, -5.671, 2.005], [-6.015, 1.418, 2.005], [-8.019, 0.0, 2.005], [-10.024, -4.253, 2.005], [-4.01, 0.0, 2.005], [-6.015, -4.253, 2.005], [-10.024, -2.835, 4.01], [-8.019, 4.253, 4.01], [-2.005, -2.835, 4.01], [-4.01, -7.088, 4.01], [-6.015, -2.835, 4.01], [-8.019, -7.088, 4.01], [-6.015, 2.835, 4.01], [-8.019, -1.418, 4.01], [-6.015, -8.506, 4.01], [-4.01, -1.418, 4.01], [-8.019, 0.0, 6.015], [-10.024, -4.253, 6.015], [0.0, 0.0, 6.015], [-2.005, -4.253, 6.015], [-4.01, 0.0, 6.015], [-6.015, -4.253, 6.015], [-8.019, -5.671, 6.015], [-6.015, 1.418, 6.015], [-4.01, -5.671, 6.015], [-2.005, 1.418, 6.015], [-8.032, -7.018, 8.002], [-4.002, -1.284, 8.001], [-3.995, -7.004, 8.062], [-1.991, -2.694, 7.989], [-7.985, -1.343, 8.114], [-5.986, -2.829, 7.968], [-7.92, 4.307, 8.181], [-6.062, -8.458, 7.938], [-10.025, -2.787, 7.916], [-5.974, 2.664, 8.142], [-9.952, -0.566, 9.986], [-9.733, -6.301, 10.082], [-3.126, 1.758, 9.868], [-6.314, -3.892, 10.121], [-2.164, -3.448, 10.411], [-4.948, -8.099, 10.445], [-10.645, -3.574, 10.607], [-4.479, -1.643, 10.698], [-5.592, 1.501, 10.484], [-8.443, 3.891, 11.01], [-4.997, -5.524, 11.417], [-2.035, 0.139, 11.439], [-8.157, -3.343, 12.23], [-8.96, -0.617, 12.618], [-7.802, -6.172, 12.213], [-11.914, -5.183, 13.259], [-7.461, -8.953, 12.777], [-6.558, 3.362, 13.004], [-2.619, -3.98, 13.252], [-3.436, -7.444, 13.018], [-6.381, 0.232, 13.205], [-5.584, -2.722, 13.547], [-3.255, -0.932, 13.329], [-6.057, -5.592, 14.387], [-9.783, -3.701, 14.794], [-9.074, -6.276, 14.4], [-5.399, -8.622, 14.681], [-1.522, -1.708, 14.947], [-7.124, -3.104, 15.643], [-8.05, 1.859, 14.962], [-4.284, 0.692, 15.081], [-3.483, -5.406, 15.635], [-4.513, -2.051, 16.177], [-3.631, -8.204, 16.844], [-8.948, -0.895, 15.524], [-7.527, -8.03, 16.606], [-7.059, 4.316, 16.353], [-6.302, 0.969, 17.046], [-1.929, 0.479, 16.715], [-8.713, -4.863, 17.237], [-1.78, -3.633, 17.346], [-5.398, -5.126, 17.733], [-7.627, 1.219, 20.089], [-4.198, 0.697, 19.784], [-0.994, -1.015, 19.761], [-7.468, -2.038, 18.84], [-4.21, -2.751, 19.885], [-10.337, -4.14, 20.243], [-7.061, -5.217, 20.514], [-2.735, -6.138, 19.738], [-9.426, -7.55, 19.436], [-5.569, -8.386, 19.855]]}, "structure_relaxed_in_r2scan": {"lattice_angstrom": [[-8.019, 5.671, 0.0], [-4.01, -11.341, 0.0], [1.344, -5.082, 39.308]], "species": ["Ga", "Tb", "Tb", "Tb", "Tb", "Tb", "Tb", "Tb", "Tb", "Tb", "As", "Ga", "As", "As", "As", "As", "As", "Tb", "Tb", "Tb", "Tb", "Tb", "Tb", "Tb", "As", "As", "Ga", "Ga", "As", "Tb", "Tb", "As", "Tb", "As", "Ga", "Tb", "As", "Ga", "Ga", "Ga", "Ga", "Ga", "Ga", "Ga", "As", "As", "As", "As", "As", "Ga", "As", "Ga", "As", "Ga", "As", "Ga", "As", "Ga", "As", "Ga", "As", "Ga", "As", "Ga", "As", "Ga", "As", "Ga", "As", "Ga", "As", "Ga", "As", "Ga", "As", "Ga", "As", "Ga", "As", "Ga", "As", "Ga", "As", "Ga", "As", "Ga", "As", "Ga", "As", "Ga", "As", "Ga", "As", "Ga", "As", "Ga", "As", "Ga", "As", "Ga", "As", "Ga", "As", "Ga", "As", "Ga", "As", "Ga", "As", "Ga", "As", "Ga", "As", "Ga", "As", "Ga", "As", "Ga", "As", "As", "As", "As", "Ga", "As", "Ga", "As", "Ga", "Ga", "Ga", "Tb", "Tb", "Ga", "As", "As", "Ga", "As", "Tb", "Ga", "Ga", "Ga", "As", "Tb", "As", "As", "Tb", "Tb", "Ga", "Tb", "Tb", "Tb", "As", "Ga", "Tb", "Ga", "Ga", "As", "Ga", "Ga", "As", "As", "As", "Tb", "Tb", "Tb", "Tb", "Tb", "Tb", "Tb", "Tb", "Tb", "Tb", "Tb", "Tb", "Tb", "Tb", "Tb", "Tb", "Tb", "Tb", "Tb", "Tb"], "cartesian_positions_angstrom": [[-2.323, -5.219, -16.434], [-3.0, 1.622, -17.145], [-2.65, -2.03, -16.852], [-8.987, -2.65, -16.631], [-8.338, -6.656, -16.773], [-4.52, -7.337, -16.814], [-5.618, -4.25, -16.166], [-7.656, 2.316, -16.529], [-11.561, -5.184, -16.211], [-5.858, -0.59, -16.565], [-4.961, 2.183, -15.182], [-8.438, -0.246, -14.696], [-5.263, -9.141, -14.641], [-8.958, -4.712, -14.585], [-8.757, 4.037, -14.519], [-4.517, -2.069, -14.566], [-5.073, -5.441, -13.583], [-10.969, -1.806, -13.94], [-2.543, -3.866, -13.612], [-3.11, 0.227, -13.708], [-6.878, -3.02, -13.183], [-7.468, -7.119, -13.381], [-6.897, 1.992, -13.188], [-11.232, -5.387, -12.768], [-5.799, -0.104, -11.694], [-5.855, 3.846, -11.461], [-10.786, -2.703, -11.412], [-5.337, -8.801, -11.904], [-1.764, 0.104, -11.187], [-4.754, -5.901, -10.755], [-8.608, -0.826, -10.904], [-2.108, -4.158, -10.616], [-3.933, -1.99, -10.672], [-6.367, -3.531, -10.349], [-7.93, -5.857, -10.441], [-3.857, 2.118, -10.29], [-9.959, -4.358, -9.85], [-7.655, 5.199, -9.945], [-6.078, 0.364, -9.201], [-2.032, -3.027, -8.22], [-5.847, -8.655, -8.223], [-5.949, 2.724, -8.048], [-6.078, -2.794, -8.009], [-10.125, -2.763, -7.98], [-4.03, -6.955, -8.097], [-4.093, -1.272, -8.062], [-7.954, -7.106, -8.102], [-7.96, -1.23, -8.094], [-8.02, 4.028, -7.925], [-4.01, 0.0, -6.015], [-6.015, -4.253, -6.015], [-8.019, -5.671, -6.015], [-6.015, 1.418, -6.015], [-4.01, -11.341, -6.015], [-2.005, -4.253, -6.015], [-4.01, -5.671, -6.015], [-2.005, 1.418, -6.015], [-8.019, 0.0, -6.015], [-10.024, -4.253, -6.015], [-6.015, -8.506, -4.01], [-4.01, -1.418, -4.01], [-6.015, -2.835, -4.01], [-8.019, -7.088, -4.01], [-10.024, -2.835, -4.01], [-8.019, 4.253, -4.01], [-2.005, -2.835, -4.01], [-4.01, -7.088, -4.01], [-6.015, 2.835, -4.01], [-8.019, -1.418, -4.01], [-4.01, -5.671, -2.005], [-2.005, 1.418, -2.005], [-4.01, 0.0, -2.005], [-6.015, -4.253, -2.005], [-8.019, 0.0, -2.005], [-10.024, -4.253, -2.005], [0.0, 0.0, -2.005], [-2.005, -4.253, -2.005], [-8.019, -5.671, -2.005], [-6.015, 1.418, -2.005], [-2.005, -2.835, 0.0], [-4.01, -7.088, 0.0], [-6.015, -8.506, 0.0], [-4.01, -1.418, 0.0], [-6.015, 2.835, 0.0], [-8.019, -1.418, 0.0], [-10.024, -2.835, 0.0], [-8.019, 4.253, 0.0], [-6.015, -2.835, 0.0], [-8.019, -7.088, 0.0], [0.0, 0.0, 2.005], [-2.005, -4.253, 2.005], [-4.01, -5.671, 2.005], [-6.015, -9.924, 2.005], [-8.019, -5.671, 2.005], [-6.015, 1.418, 2.005], [-8.019, 0.0, 2.005], [-10.024, -4.253, 2.005], [-4.01, 0.0, 2.005], [-6.015, -4.253, 2.005], [-10.024, -2.835, 4.01], [-8.019, 4.253, 4.01], [-2.005, -2.835, 4.01], [-4.01, -7.088, 4.01], [-6.015, -2.835, 4.01], [-8.019, -7.088, 4.01], [-6.015, 2.835, 4.01], [-8.019, -1.418, 4.01], [-6.015, -8.506, 4.01], [-4.01, -1.418, 4.01], [-8.019, 0.0, 6.015], [-10.024, -4.253, 6.015], [0.0, 0.0, 6.015], [-2.005, -4.253, 6.015], [-4.01, 0.0, 6.015], [-6.015, -4.253, 6.015], [-8.019, -5.671, 6.015], [-6.015, 1.418, 6.015], [-4.01, -5.671, 6.015], [-2.005, 1.418, 6.015], [-8.021, -7.04, 8.0], [-4.019, -1.305, 7.982], [-4.033, -6.947, 8.084], [-1.992, -2.714, 8.004], [-8.009, -1.346, 8.081], [-6.02, -2.814, 7.944], [-7.938, 4.296, 8.162], [-6.01, -8.472, 8.017], [-10.087, -2.786, 7.927], [-5.989, 2.664, 8.132], [-9.937, -0.586, 9.999], [-9.654, -6.384, 10.145], [-3.279, 1.554, 9.736], [-6.294, -3.933, 10.064], [-2.143, -3.448, 10.438], [-5.028, -8.533, 10.695], [-10.552, -3.603, 10.524], [-4.472, -1.69, 10.672], [-5.674, 1.511, 10.519], [-8.403, 3.881, 10.983], [-4.962, -5.58, 11.298], [-1.977, 0.171, 11.36], [-8.104, -3.384, 12.225], [-8.948, -0.664, 12.642], [-7.693, -6.202, 12.192], [-11.928, -5.201, 13.237], [-7.417, -8.978, 12.768], [-6.563, 3.309, 12.992], [-2.618, -3.997, 13.284], [-3.445, -7.487, 13.038], [-6.349, 0.162, 13.215], [-5.58, -2.776, 13.568], [-3.216, -0.919, 13.281], [-5.999, -5.659, 14.42], [-9.804, -3.742, 14.791], [-9.019, -6.274, 14.361], [-5.408, -8.679, 14.7], [-1.45, -1.712, 14.854], [-7.125, -3.204, 15.652], [-7.989, 1.811, 14.942], [-4.267, 0.668, 15.072], [-3.441, -5.426, 15.711], [-4.514, -2.109, 16.169], [-3.678, -8.211, 16.859], [-8.903, -0.929, 15.551], [-7.514, -8.009, 16.683], [-7.009, 4.283, 16.325], [-6.24, 0.911, 17.078], [-1.941, 0.44, 16.645], [-8.766, -4.89, 17.277], [-1.685, -3.519, 17.29], [-5.466, -5.14, 17.779], [-7.592, 1.07, 20.031], [-4.126, 0.795, 19.735], [-0.968, -0.968, 19.671], [-7.466, -2.092, 18.822], [-4.196, -2.69, 19.844], [-10.365, -4.034, 20.178], [-7.161, -5.173, 20.481], [-2.69, -6.024, 19.528], [-9.541, -7.588, 19.492], [-5.558, -8.21, 19.899]]}}], "notes_on_the_results": {"notes": ["in cells 1 and 2 the two interfaces together are rich in the semiconductor's anions, as the search could choose among a face's endings and add atoms; a real contact with fewer to draw on could have another barrier", "in all of its cells the two crystals have mixed, so the interface isn't abrupt: the barrier there is that of the mixed layer found, and not of the contact's own crystal and face, and the interface energy includes the heat of that reaction, as far as this thin cell and short search let it go", "the search could add or remove atoms at the chemical potentials given, as if from a reservoir, and the interface energy includes what that gained; had the two crystals been their only source, with pure elements left over, the same cells would give −2.95 J/m², or less if those elements reacted in turn", "in cells 1 and 2 the thin contact has sheared, changed its structure or lost its order, as most atoms in its middle have left its crystal's sites, and the interface energy includes what that gained", "the calculated gap is 0.2 to 0.4 eV narrower than the measured one"]}, "run_times": ["structure search with the learned potential PET-MAD, 3 runs (163 to 188 atoms): 758 to 861 s each on 16 vCPUs (AMD EPYC).", "r²SCAN relaxation in our DFT code, 2 runs (163 to 181 atoms): 388 to 509 s each on 60 vCPUs (Intel Xeon).", "r²SCAN single point in our DFT code (163 atoms): 459 s on 60 vCPUs (AMD EPYC).", "r²SCAN single point in our DFT code (181 atoms): 256 s on 60 vCPUs (Intel Xeon)."]}